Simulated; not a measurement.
{"formula": "MnVF6", "space_group": "P-1", "property": "electric field gradients and quadrupole couplings", "method": {"name": "r²SCAN+U (U = 1.7 eV on Mn and 1 eV on V)", "program": "dft", "known_error": "In our tests on 74 crystals, none a known magnet or with a U, 83 quadrupole couplings lay typically 10% from the measured ones, but small ones can be far off, and in four salts with nearly degenerate d orbitals Fe's Mössbauer splittings were mostly 1.6 to 3 times too large."}, "notes": ["The gradients are for atoms at rest. Vzz is the tensor's principal value of largest size. A coupling is the size of eQVzz/h, for the isotope's tabulated quadrupole moment Q (Stone, IAEA, INDC(NDS)-0833, 2021). A site's number counts its element's sites in the structure's order.", "The gradients are those of the magnetic state, whose order, uneven filling of the orbitals or slight distortion can give a site a gradient or an asymmetry that the structure's symmetry forbids. Where it makes a site's atoms differ, the largest is given. An NQR line leaves out the hyperfine field of that order, which would split it.", "The remaining notes are on the crystal's structure and ground state.", "In our tests on five chlorides and bromides, the gap in r²SCAN with a U was up to 1.5 eV too narrow. We have tested no fluoride, whose gap may be several eV too narrow.", "r²SCAN+U can choose the wrong magnetic order, or give one to a crystal that really has none.", "With a U, an order of the d orbitals can distort a crystal far more than it really does."], "caution": "Some of these results are doubtful; see the notes after them.", "values": {"sites": {"Mn": {"Vzz_1e21_V_per_m2": -1.34, "asymmetry": 0.95, "isotope": "55Mn", "quadrupole_coupling_size_MHz": 10.7, "highest_NQR_line_MHz": 2.85}, "V": {"Vzz_1e21_V_per_m2": 10.7, "asymmetry": 0.12, "Vzz_axis": "at 37° to its shortest bond (to F)", "isotope": "51V", "quadrupole_coupling_size_MHz": 13.5, "highest_NQR_line_MHz": 2.88}, "F1": {"Vzz_1e21_V_per_m2": 10.2, "asymmetry": 0.57}, "F2": {"Vzz_1e21_V_per_m2": 9.72, "asymmetry": 0.38}, "F3": {"Vzz_1e21_V_per_m2": 9.05, "asymmetry": 0.19}}}, "structure": {"cell": {"a": 5.159, "b": 5.161, "c": 5.42, "alpha": 62.12, "beta": 62.42, "gamma": 60.79}, "sites": [["Mn", "1a", 0, 0, 0], ["V", "1h", 0.5, 0.5, 0.5], ["F", "2i", 0.1514, 0.3765, 0.7371], ["F", "2i", 0.2667, 0.8487, 0.2686], ["F", "2i", 0.3812, 0.7331, 0.731]], "relaxed_in": "r²SCAN+U (U = 1.7 eV on Mn and 1 eV on V)", "starting_structure": "a calculated one from the Open Quantum Materials Database"}, "ground_state": {"method": "r²SCAN+U", "program": "dft", "energy_above_hull_meV_per_atom": 0, "magnetic_order": "ferromagnetic"}, "notes_on_the_results": {"notes": ["By Löwdin's projections, V's d orbitals hold 2.90 electrons, and dxy + dx²−y² − (dxz + dyz)/2 − dz² is +0.65, with z along the axis of Vzz. These counts move charge from anions to cations, so they compare only between sites with like neighbours, and to about 0.03 electron. A positive imbalance makes Vzz more positive, but uneven p orbitals, which aren't counted, often outweigh it.", "Where the asymmetry is near 1, Vzz's sign and axis say little.", "The remaining notes are on the crystal's structure and ground state.", "The crystal's relaxation began in space group R-3 with 8 atoms in the primitive cell, and didn't keep that symmetry.", "The electrons with a U may settle in several states, and this is the lowest that a search found in this cell."]}, "run_times": {"this_property": ["r²SCAN+U single point with electric field gradients (8 atoms, 7×7×7 k-mesh, spin-polarised): 45 s on 16 vCPUs (AMD EPYC).", "r²SCAN+U single point (8 atoms, 7×7×7 k-mesh, spin-polarised): 33 s on 16 vCPUs (AMD EPYC).", "Together these used 21 vCPU-minutes."]}}